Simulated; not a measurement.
{"formula": "Mg2ZrRh", "space_group": "P4mm", "property": "electric field gradients and quadrupole couplings", "method": {"name": "r²SCAN", "program": "dft", "known_error": "In our tests on 74 crystals, 83 quadrupole couplings of various elements lay typically 10% from the measured ones, and within 25% four times in five, though small ones can be far off."}, "notes": ["The gradients are for atoms at rest. Vzz is the tensor's principal value of largest size. A coupling is the size of eQVzz/h, for the isotope's tabulated quadrupole moment Q (Stone, IAEA, INDC(NDS)-0833, 2021). A site's number counts its element's sites in the structure's order."], "caution": "Some of these results are doubtful; see the notes after them.", "structure": {"cell": {"a": 3.252, "c": 7.391}, "sites": [["Mg", "1a", 0, 0, 0], ["Mg", "1b", 0.5, 0.5, 0.2795], ["Zr", "1a", 0, 0, 0.5825], ["Rh", "1b", 0.5, 0.5, 0.7794]], "relaxed_in": "r²SCAN", "starting_structure": "a calculated one from the Alexandria database"}, "values": {"sites": {"Mg1": {"Vzz_1e21_V_per_m2": 0.21, "asymmetry": 0.0, "Vzz_axis": "along c (towards a neighbouring Zr)", "isotope": "25Mg", "quadrupole_coupling_size_MHz": 0.999, "highest_NQR_line_MHz": 0.3}, "Mg2": {"Vzz_1e21_V_per_m2": 0.47, "asymmetry": 0.0, "Vzz_axis": "along c", "isotope": "25Mg", "quadrupole_coupling_size_MHz": 2.28, "highest_NQR_line_MHz": 0.684}, "Zr": {"Vzz_1e21_V_per_m2": 1.94, "asymmetry": 0.0, "isotope": "91Zr", "quadrupole_coupling_size_MHz": 8.26, "highest_NQR_line_MHz": 2.48}, "Rh": {"Vzz_1e21_V_per_m2": -5.18, "asymmetry": 0.0}}}, "ground_state": {"method": "r²SCAN", "program": "dft", "energy_above_hull_meV_per_atom": 57, "magnetic_order": "none"}, "notes_on_the_results": {"notes": ["At Zr and Rh, a coarser mesh of k-points may change the gradient by up to a quarter, or by 0.04 × 10²¹ V/m² where it is small."]}, "run_times": {"this_property": ["r²SCAN single point with electric field gradients (4 atoms, 12,672 k-points): 20 s on 16 vCPUs (AMD EPYC).", "r²SCAN single point with electric field gradients (4 atoms, 5,054 k-points): 29 s on 4 vCPUs (AMD EPYC).", "Together these used 7.3 vCPU-minutes."]}}